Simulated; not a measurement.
{"formula": "AgGaO2", "space_group": "Pna2_1", "property": "dielectric response", "method": {"name": "r²SCAN perturbation theory, at 0 K", "program": "dft", "known_error": "In our tests against measurements, in r²SCAN, electronic permittivities under 5, in transition metals' compounds, were typically 10% off (4 crystals), and static ones under 20 were 4% off (85, mostly measured at room temperature)."}, "notes": ["In our tests on crystals that have gaps under 1.5 eV and no Pb or Bi, the electronic permittivity was up to 40% off.", "The indices and the reflectance, at normal incidence, hold well below the gap and above the vibrations, and the polarisability is by Clausius and Mossotti's relation. A single permittivity is a mean over directions, and the single index and the reflectance follow from the mean electronic permittivity. The principal indices are listed lowest first, and the birefringence is their spread.", "Tensors have x along a and y in the plane of a and b, and a Born tensor is that of the atom at its site's listed position, with a row for each direction of the field. An element's sites are numbered in the structure's order.", "The listed frequencies are harmonic, at Γ and transverse, with each degenerate set given once. Stability away from Γ wasn't calculated.", "The static permittivity is for a cell that keeps its shape, so it leaves out any part from a piezoelectric strain.", "The remaining notes are on the crystal's structure and ground state.", "A real form can lie above another if it is made at high pressure or temperature. DFT can also misrank two forms, as r²SCAN puts rutile above anatase, and hcp Co above bcc.", "r²SCAN puts Cu's and Ag's filled d levels too high, so such a compound's gap is typically 0.8 to 1.5 eV too narrow, and can close."], "caution": "Some of these results are doubtful; see the notes after them.", "structure": {"cell": {"a": 5.531, "b": 7.161, "c": 5.504}, "sites": [["Ag", "4a", 0.0479, 0.1292, 0], ["Ga", "4a", 0.0624, 0.6243, 0.0035], ["O", "4a", 0.0395, 0.5814, 0.3327], ["O", "4a", 0.1173, 0.1669, 0.4267]], "relaxed_in": "r²SCAN", "starting_structure": "a measured one from the Crystallography Open Database"}, "values": {"static_permittivity": 10.4, "electronic_permittivity": 4.77, "ionic_permittivity": 5.66, "refractive_index": 2.18, "principal_refractive_indices": [2.161, 2.194, 2.199], "birefringence": 0.039, "reflectance_below_the_gap": 0.138, "electronic_polarisability_Å3_per_formula_unit": 7.25, "static_permittivity_tensor": [[11.7, 0, 0], [0, 8.85, 0], [0, 0, 10.8]], "electronic_permittivity_tensor": [[4.67, 0, 0], [0, 4.81, 0], [0, 0, 4.84]], "born_charges_e": [{"site": "Ag", "mean": 1.34, "tensor": [[1.14, 0.08, 0.03], [0.04, 1.5, -0.01], [0.04, -0.04, 1.38]]}, {"site": "Ga", "mean": 2.88, "tensor": [[2.89, -0.09, -0.03], [-0.04, 2.86, 0.01], [0.03, 0.05, 2.89]]}, {"site": "O1", "mean": -2.11, "tensor": [[-1.74, -0.11, 0.18], [-0.18, -2.18, 0.36], [0.12, 0.29, -2.42]]}, {"site": "O2", "mean": -2.11, "tensor": [[-2.29, 0.27, -0.04], [0.38, -2.18, -0.08], [-0.06, -0.01, -1.85]]}], "infrared_active_frequencies_cm-1": [40, 53, 53, 54, 62, 71, 88, 102, 128, 128, 189, 209, 212, 234, 242, 243, 253, 264, 277, 303, 305, 426, 433, 450, 454, 464, 498, 675, 679, 686, 705, 756, 761], "permittivity_that_each_adds": [0.01, 0.0, 0.01, 0.01, 0.11, 0.02, 0.67, 0.45, 0.16, 0.08, 0.01, 0.12, 0.0, 0.67, 0.29, 0.03, 0.09, 0.87, 0.21, 0.2, 0.0, 0.18, 0.24, 0.11, 0.37, 0.21, 0.0, 0.01, 0.18, 0.16, 0.15, 0.01, 0.0], "other_optical_frequencies_cm-1": [40, 53, 72, 122, 187, 210, 266, 291, 405, 498, 701, 737], "highest_polar_longitudinal_frequency_cm-1": 762}, "measured": ["Measured on AgGaO2 (3-layer polytype, R-3m): highest zone-centre phonon 674 cm⁻¹ (powder, Raman)."], "ground_state": {"method": "r²SCAN", "program": "dft", "energy_above_hull_meV_per_atom": 89, "magnetic_order": "none"}, "notes_on_the_results": {"notes": ["The k-mesh may be coarse for the vibrations. It wasn't refined further, since a small error in their forces would change the static permittivity by under 4%.", "The least direct gap is only 0.80 eV in r²SCAN, whose gaps are usually too narrow, so the electronic permittivity and the figures that follow from it may be too large. In our tests r²SCAN's ε∞ was 7% above measurement in GaAs, but 29% in Cu₂O, whose band edge has d states.", "Of the 5.66 that the ions add to the mean permittivity, 0.87 comes from the vibration at 264 cm⁻¹ (kinetic energy 82% O and 14% Ga), 0.67 from that at 88 cm⁻¹ (49% Ag, 37% Ga and 14% O) and 0.67 from that at 234 cm⁻¹ (55% O and 41% Ga). The lowest vibration that adds 0.1 or more is at 62 cm⁻¹ (90% Ag), and adds 0.11. The polar vibrations' mean frequency, weighted by what each adds and taken over inverse squares, is 158 cm⁻¹. That leaves out those under 62 cm⁻¹, which together add only 0.03.", "The lowest optical vibration's kinetic energy is 85% Ag, and the highest one's 100% O.", "The remaining notes are on the crystal's structure and ground state.", "The crystal lies 89 meV per atom above another structure of this formula, one from the Materials Project in space group P6_3/mmc."]}, "run_times": {"this_property": ["r²SCAN DFPT Γ-point phonons, permittivity and Born charges with their ground state (16 atoms, 96 k-points, 567-point k-mesh for the density and further k-points of its own for the field's response): 13 s on one H100 GPU."]}}